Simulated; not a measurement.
{"formula": "Gd6H2C3O", "space_group": "C2/m", "property": "relaxed structure and formation energy", "method": {"name": "r²SCAN", "program": "dft", "known_error": "On compounds other than oxides and halides in our tests, it missed measured formation enthalpies by 0.06 eV per atom and volumes by 1.6% on average. Its competing phases and elements may have used any of our builds. Put on one zero, their energies agreed within 0.13 meV per atom in nine of ten, but about one magnetic run in fifty ended in another state."}, "notes": ["A learned potential took the relaxation's first steps, and DFT finished it. No distortion of lower symmetry was looked for, except any that an order of spins or orbitals brings, so the crystal may be unstable against one.", "The hull is built from a list of measured and predicted phases of these elements, in the same method. Most of those were relaxed by a learned potential and then loosely by DFT, which in a few left the potential's cell as it was.", "The states at the Fermi level are averaged over about 0.1 eV.", "A label such as Gd1 counts that element's sites, in the structure's order.", "Our list of phases has no other structure of this formula, so none was compared.", "r²SCAN can choose the wrong magnetic order in a metal."], "values": {"formation_energy_eV_per_atom": -0.935, "energy_above_hull_meV_per_atom": 9, "cohesive_energy_eV_per_atom": 5.48, "band_gap_eV": 0.0, "states_at_fermi_level_per_eV_per_atom": 0.2, "unenhanced_sommerfeld_coefficient_mJ_per_K2_per_mol_of_atoms": 0.48, "density_g_per_cm3": 8.4, "volume_Å3_per_atom": 16.44, "magnetic_order": "ferromagnetic", "kind_of_order_is_decided_in_this_method": true, "net_moment_μB_per_formula_unit": 43.93, "dimensions_of_bonding": 3, "is_polar": false, "nearest_neighbours_Å": {"Gd–C": 2.45, "Gd–O": 2.53, "Gd–H": 2.55}, "neighbours": {"Gd1": "3 C at 2.49 Å and 3 H (1 at 2.62 and 2 at 2.67 Å) [GdC₃H₃ octahedron, uneven bonds, angles 86 to 94°]", "Gd2": "3 C (2 at 2.47 and 1 at 2.55 Å), 1 O at 2.53 Å and 2 H at 2.59 Å [GdC₃OH₂ octahedron, uneven bonds, angles 88 to 94°]", "Gd3": "3 C (1 at 2.45 and 2 at 2.54 Å), 1 H at 2.55 Å and 2 O at 2.57 Å [GdC₃HO₂ octahedron, uneven bonds]", "H": "6 Gd at 2.55 to 2.67 Å", "C1": "6 Gd (2 at 2.49 and 4 at 2.54 Å)", "C2": "6 Gd at 2.45 to 2.55 Å", "O": "6 Gd (2 at 2.53 and 4 at 2.57 Å)"}, "shortest_distances_of_other_pairs_Å": {"Gd–Gd": 3.38}, "lowest_mixture_of_other_formulas": [{"formula": "Gd2CH", "space_group": "R-3m", "share_of_atoms": 0.667, "formation_energy_eV_per_atom": -0.507, "structure_is_from": "Alexandria"}, {"formula": "Gd2CO", "space_group": "I4_1/amd", "share_of_atoms": 0.333, "formation_energy_eV_per_atom": -1.818, "structure_is_from": "our own calculations"}], "energy_above_that_mixture_meV_per_atom": 9}, "structure": {"cell": {"a": 15.512, "b": 3.624, "c": 7.181, "beta": 102.21}, "sites": [["Gd", "4i", 0.1638, 0, 0.0959], ["Gd", "4i", 0.1665, 0, 0.5679], ["Gd", "4i", 0.4955, 0, 0.7511], ["H", "4i", 0.3366, 0, 0.1765], ["C", "2a", 0, 0, 0], ["C", "4i", 0.3341, 0, 0.6662], ["O", "2c", 0, 0, 0.5]], "relaxed_in": "r²SCAN", "before_relaxation": {"source": "a guess, made by putting other elements into another crystal's structure, and relaxing or resizing it with learned potentials", "space_group": "C2/m", "cell": {"a": 15.593, "b": 3.611, "c": 7.215, "beta": 102.69}, "sites": [["Gd", "4i", 0.162, 0, 0.0941], ["Gd", "4i", 0.1669, 0, 0.5673], ["Gd", "4i", 0.4953, 0, 0.7512], ["H", "4i", 0.3357, 0, 0.1721], ["C", "2a", 0, 0, 0], ["C", "4i", 0.3332, 0, 0.6668], ["O", "2c", 0, 0, 0.5]]}}, "notes_on_the_results": {"notes": ["Through its 3 H and 3 C, Gd1 shares edges with 12 Gd, and corners with 6 Gd (Gd–C/H–Gd 178 to 180°). Through its 2 H, 3 C and 1 O, Gd2 shares edges with 12 Gd, and corners with 6 Gd (Gd–C/O/H–Gd 178 to 180°). Through its 1 H, 3 C and 2 O, Gd3 shares edges with 12 Gd, and corners with 6 Gd (Gd–C/O/H–Gd 178 to 180°).", "The formation energy is relative to ferromagnetic hcp Gd, H₂ molecules, graphite and O₂ molecules.", "The relaxed crystal is itself among the listed phases, one built by analogy with a form of Ce₆H₂C₃O."]}, "run_times": {"relaxation_and_ground_state": ["The learned potential PET-OMat, first guess at the structure, which DFT may not use (12 atoms): 7 s on 4 vCPUs (AMD EPYC).", "r²SCAN single point (12 atoms, 60 k-points, spin-polarised): 8 s on 4 vCPUs (AMD EPYC).", "r²SCAN single point, 40 runs (spin-polarised): from 6 s (12 atoms, 200 k-points, light settings) to 26 s (24 atoms, 270 k-points) on 16 vCPUs (AMD EPYC), summing to 8.1 min.", "r²SCAN relaxation, 3 runs (spin-polarised): from 16 s (12 atoms, 240 k-points, 6 steps) to 22 s (24 atoms, 100 k-points, 5 steps) on 16 vCPUs (AMD EPYC), summing to 56 s.", "r²SCAN single point with band energies, 2 runs (12 atoms, 540 k-points, spin-polarised): 19 s (bands at 10 k-points) and 27 s (bands at 282 k-points) on 16 vCPUs (AMD EPYC).", "Together these used 2.6 vCPU-hours."]}}